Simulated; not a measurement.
{"formula": "GdCu2O4", "space_group": "C2/c", "property": "orbital make-up of the electronic states", "method": {"name": "r²SCAN, with Löwdin's projections of the states", "program": "our DFT code", "known_error": "In our tests on 61 crystals, our DFT code and VASP agreed within 0.05 eV on a centre and 1 point on a share nine times in ten, but another choice of orbitals often changes a share by 10 to 60% of itself, and typically moves a centre by 0.1 eV, or by 0.3 for an early metal's d and 0.7 for a metal's p."}, "notes": ["Our DFT code projects the states on free atoms' orbitals, made orthogonal by Löwdin's method, and our own script averages over energy, so counts and shares are approximate.", "A shell's centre is the mean energy of the middle 80% of its filled states, over all its element's atoms, and its marks are the means around their 10% and 90% points. Its count includes its share of the bonds, so a formally empty shell has one too.", "What a shell has below the lowest energy that is counted, as in the 2s bands of N, O and F, is left out, so its count can be short.", "r²SCAN puts Gd's filled 4f states about 3 eV too high, and its empty ones too low.", "Energies are from the valence-band top, and states are counted down to −12 eV. A shell may have gaps between its marks, so its centre is a mean and needn't be a level. Weight in a distant band can pull a mark far out, and the centre too.", "The shares of the highest filled and the lowest empty state are means over any states that are degenerate with them. Those within 0.3 eV can differ, since a flatter band nearby can outweigh that state.", "The rest of the states lies in shells that aren't named, such as most elements' outer s, or in no orbital, as between the atoms. Most metals' empty p shells aren't projected on, so their neighbours' counts and shares take in part of that weight.", "The d shell of Gd is wide enough to take in part of the neighbours' states, so its weight in the filled states can be too high.", "These states are calculated without spin–orbit coupling, which would split Gd 4f.", "The remaining notes are on the crystal's structure and ground state.", "r²SCAN can choose the wrong magnetic order, or give one to a crystal that really has none."], "caution": "The crystal's structure or ground state is in some doubt; see the notes after the results.", "values": {"filled_shells": {"Gd 5d": {"electrons_per_atom": 1.2, "centre_eV": -3.81, "lower_mark_eV": -6.1, "upper_mark_eV": -1.4}, "Gd 4f": {"electrons_per_atom": 7.1, "centre_eV": -3.17, "lower_mark_eV": -3.6, "upper_mark_eV": -2.7}, "Cu 3d": {"electrons_per_atom": 9.1, "centre_eV": -3.15, "lower_mark_eV": -5.6, "upper_mark_eV": -1.4}, "O 2p": {"electrons_per_atom": 5.0, "centre_eV": -3.47, "lower_mark_eV": -5.9, "upper_mark_eV": -1.2}}, "shares_within_0.3_eV_of_the_valence_band_top_percent": {"O 2p": 54, "Cu 3d": 37, "Gd 5d": 3, "Gd 4f": 1, "the rest": 5}, "shares_within_0.3_eV_of_the_conduction_band_bottom_percent": {"O 2p": 49, "Cu 3d": 41, "Gd 5d": 3, "Gd 4f": 1, "the rest": 7}, "shares_of_the_highest_filled_state_percent": {"O 2p": 58, "Cu 3d": 35, "Gd 5d": 2, "Gd 4f": 1, "the rest": 4}, "shares_of_the_lowest_empty_state_percent": {"O 2p": 46, "Cu 3d": 42, "Gd 5d": 2, "Gd 4f": 1, "the rest": 8}}, "structure": {"cell": {"a": 7.931, "b": 9.605, "c": 5.661, "beta": 133.77}, "sites": [["Gd", "4e", 0, 0.3754, 0.25], ["Cu", "4a", 0, 0, 0], ["Cu", "4c", 0.25, 0.25, 0], ["O", "8f", 0.1521, 0.1779, 0.1896], ["O", "8f", 0.2145, 0.4245, 0.102]], "relaxed_in": "r²SCAN", "starting_structure": "a calculated one from the Materials Project"}, "ground_state": {"method": "r²SCAN", "program": "our DFT code", "energy_above_hull_meV_per_atom": 0, "magnetic_order": "antiferromagnetic"}, "notes_on_the_results": {"notes": ["The remaining notes are on the crystal's structure and ground state.", "Without a U, the gap in r²SCAN of a compound with moments on an open d shell can be several times too narrow."]}, "run_times": {"this_property": ["Our DFT code, r²SCAN single point with density of states (14 atoms, 6×6×6 k-mesh, 12×12×12 k-mesh for the density of states, spin-polarised): 3.3 min on 16 vCPUs (AMD EPYC)."]}}